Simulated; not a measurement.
{"formula": "W3Se4S2", "space_group": "P-6m2", "property": "band gap under pressure", "method": {"name": "r²SCAN+rVV10, from cells of slightly less and more volume with the shape and atoms relaxed, at 0 K", "program": "dft", "known_error": "In our tests of r²SCAN on nine mostly stiff crystals without moments, the gap's dE/d ln V was on average 1.0 eV from the measured one and its dE/dP 7 meV per GPa, though a soft crystal's error per GPa can be many times that."}, "notes": ["Its molecules, chains or layers are only weakly bound to one another, so the modulus, and any slope per GPa, is rough.", "The slopes leave out spin–orbit coupling, which can change them.", "The remaining notes are on the crystal's structure and ground state.", "With spin–orbit coupling a gap in r²SCAN+rVV10 is usually too narrow, so it needn't be nearer the real one than the gap without."], "caution": "Some of these results are doubtful; see the notes after them.", "values": {"gap_slope_with_pressure_meV_per_GPa": null, "gap_slope_with_log_volume_eV": null, "least_direct_gap_slope_with_log_volume_eV": -1.36, "hydrostatic_bulk_modulus_GPa": 35.9}, "structure": {"cell": {"a": 3.253, "c": 20.001}, "sites": [["W", "1a", 0, 0, 0], ["W", "2h", "1/3", "2/3", 0.3197], ["Se", "2g", 0, 0, 0.2356], ["Se", "2g", 0, 0, 0.4038], ["S", "2h", "1/3", "2/3", 0.0768]], "relaxed_in": "r²SCAN+rVV10", "starting_structure": "a calculated one from the Alexandria database"}, "ground_state": {"method": "r²SCAN+rVV10", "program": "dft", "energy_above_hull_meV_per_atom": 21, "band_gap_eV": 0.75, "band_gap_with_spin_orbit_eV": 0.61, "magnetic_order": "none"}, "notes_on_the_results": {"notes": ["With 2% less and more volume (steps of 0.02 in ln V), and the shape and atoms relaxed, the pressure changes by +0.84 and −0.60 GPa, which is a bulk modulus of 35.9 GPa. Each 1% of volume changes a by 0.11% and c by 0.77%.", "The r²SCAN+rVV10 gap changes by −15 meV when squeezed and by +6 meV when stretched. Those make no single slope. The squeezed side alone gives a dE/d ln V of 0.77 eV and the stretched side 0.30, and neither counts as a result.", "The least direct gap changes by +26 meV when squeezed and by −28 meV when stretched, so its dE/d ln V is −1.36 eV and its dE/dP is 37.8 meV per GPa.", "Its elastic constants didn't settle whether the structure is mechanically stable, and these results are for it with its symmetry kept.", "The remaining notes are on the crystal's structure and ground state.", "At its size, the gap in r²SCAN+rVV10 is typically 20 to 40% too narrow, by our tests, and can be under half the real one."]}, "run_times": {"this_property": ["r²SCAN+rVV10 relaxation in a fixed cell, 7 runs (9 atoms, 288 k-points): from 8 s (1 step) to 31 s (6 steps) on 16 vCPUs (AMD EPYC), summing to 2.0 min.", "r²SCAN+rVV10 single point with band energies, 3 runs (9 atoms, 200 k-points, bands at 32 k-points): 19 to 20 s each on 4 vCPUs (AMD EPYC), summing to 59 s.", "Together these used 36 vCPU-minutes."]}}